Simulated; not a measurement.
{"formula": "NdCoC2", "space_group": "Cc", "property": "electron–phonon coupling and superconductivity", "method": {"name": "An attempt at harmonic phonons and their coupling to the electrons by linear response in r²SCAN, without spin–orbit coupling, and then at the isotropic Eliashberg equations, with an assumed μ* of 0.13, the conventional value (arXiv:cond-mat/9604124), which we take at the phonons' root mean square energy", "program": "our DFT code", "known_error": "In our tests on 39 superconductors it gave 0.3 to 5.5 times the measured transition temperature, and typically 1.3 times, on 20 its λ was typically 1.5 times the value inferred from experiment, and a few metals that hardly superconduct, or don't, got transitions of up to 12 K, but no crystal in those tests has 4f moments."}, "notes": ["Our DFT code relaxed the crystal again in r²SCAN, where its volume is the same. Linear response gave its harmonic phonons and their coupling to the electrons, on a mesh that stands for a supercell 12 Å wide. The electrons' smearing of 0.4 eV, with which the phonons were calculated, can hide a weak charge-density wave. For the sums over the Fermi surface, the phonons and their coupling were interpolated onto a much denser mesh.", "The 4f moments of Nd, which would break the pairs and could remove any transition, are left out.", "The remaining notes are on the crystal's structure and ground state.", "Nd is calculated as trivalent, with its 4f electrons held in the core, so their moment and levels are left out. Its PAW file is pslibrary's, regenerated with an added f projector that was set by agreement with VASP."], "caution": "Some of these results are doubtful; see the notes after them.", "values": {"electron_phonon_coupling_lambda": null, "superconducting_temperature_without_4f_moments_K": null}, "structure": {"cell": {"a": 5.352, "b": 5.358, "c": 7.361, "beta": 101.84}, "sites": [["Nd", "4a", 0, 0.0731, 0], ["Co", "4a", 0.0567, 0.4293, 0.6949], ["C", "4a", 0.3295, 0.1803, 0.7731], ["C", "4a", 0.4828, 0.0757, 0.9268]], "relaxed_in": "r²SCAN", "starting_structure": "a calculated one from the Materials Project"}, "ground_state": {"method": "r²SCAN", "program": "our DFT code", "energy_above_hull_meV_per_atom": 0, "magnetic_order_without_4f_moments": "antiferromagnetic", "kind_of_order_is_decided_in_this_method": false}, "notes_on_the_results": {"notes": ["No value is given. The ground state has moments, which a run in PBEsol didn't keep, and this calculation is of the crystal without them.", "It is a semimetal or a poor metal, with a plasma energy of 1.4 eV in r²SCAN, whose few carriers depend too much on the functional and the mesh. The run's numbers follow all the same. They may be far off.", "Coupling: λ = 0.28, with 0.28 states per eV per atom at r²SCAN's Fermi level. The phonons that couple have a logarithmic mean of 29.3 meV and a root mean square of 41.8 meV, so λ⟨ω²⟩ = 486 meV². That product goes inversely as the mass of the atoms that move, so it weighs light atoms most, and compares the strength of scattering only between crystals of like masses. The highest phonon is 163.8 meV.", "Phonons under 26.2 meV give half of λ. By wavevector, the 13% of the zone that couples most strongly gives half. The three lowest of the 24 branches give 9%. By the atoms that move, Nd gives 0.06, Co gives 0.13 and C gives 0.09.", "Transition: the isotropic Eliashberg equations give none down to 0.1 K with an assumed repulsion of μ* = 0.13, or even 0.10.", "The coupling makes the electrons 1 + λ = 1.28 times as heavy, and with that their heat capacity over the temperature is γ = 3.34 mJ/(mol K²) per formula unit. The bands alone give a plasma energy of E = 1.4 eV and a Fermi speed of v = 0.18 × 10⁶ m/s, in the mean over directions. With no isotropic transition, no gap, penetration depth or coherence length is given.", "With an eighth of the points on the mesh for the Fermi surface, λ comes out 1% lower. The full mesh's density of states is within 3% of the converged one. The phonons' own mesh wasn't refined. At q = (0, 0, 0.5), q = (0.5, 0.5, −0.5) and q = (1, 0, −0.5) in the reciprocal axes of the cell that is given, where a distortion would double the primitive cell, the phonons are merely interpolated, so an instability there could be missed.", "The remaining notes are on the crystal's structure and ground state.", "The magnetic order is undecided, since the lowest states are too close to rank with confidence. Only some starts reach its moments, and DFT often gives such a metal moments that the real one lacks, so this one's may not be real. In the real crystal, ordered 4f spins can induce such weak moments, and set their order."]}, "run_times": {"this_property": ["Our DFT code, r²SCAN single point (8 atoms, 96 k-points): 9 s on 4 vCPUs (AMD EPYC).", "Our DFT code, r²SCAN single point (8 atoms, 845 k-points): 12 s on 16 vCPUs (Intel Xeon).", "Our DFT code, r²SCAN relaxation (8 atoms, 392 k-points, 5 steps): 14 s on 16 vCPUs (AMD EPYC).", "Our DFT code, r²SCAN DFPT electron–phonon coupling with its ground state, Boltzmann resistivity and Eliashberg equations (8 atoms, 432 k-points, 16-point q-mesh, 8,192-point fine k- and q-mesh): 23 min on 60 vCPUs (AMD EPYC).", "Together these used 23 vCPU-hours."]}}